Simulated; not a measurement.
{"formula": "CaF2", "space_group": "Fm-3m", "property": "the elastic constants, and the bulk, shear and Young's moduli", "method": {"name": "small strains, starting from the crystal as relaxed in RPBE", "program": "our DFT code", "run_in": "RPBE", "as_run": ["Our DFT code strained the relaxed crystal, in RPBE."], "in_general": "The cell is strained slightly along each independent direction, its atoms are relaxed, and the elastic constants are read from the stresses, in the ground state's own method and magnetic order. The moduli are Hill's means for a dense polycrystal at 0 K. They say how a perfect crystal gives at first, and nothing of when it yields or breaks. Our DFT code, VASP or ABINIT gives the forces and stresses, and our own scripts fit the constants to them. Outside our DFT code they also relax the atoms, and they correct VASP's stress for its cutoff."}, "notes": ["Our DFT code strained the relaxed crystal, in RPBE."], "structure": {"cell": {"a": 5.611}, "sites": [["Ca", "4a", 0, 0, 0], ["F", "8c", 0.25, 0.25, 0.25]], "relaxed_in": "RPBE", "starting_structure": "a measured one from the Crystallography Open Database"}, "values": {"bulk_modulus_in_GPa": 66, "shear_modulus_in_GPa": 33, "Young's_modulus_in_GPa": 84}, "notes_on_the_results": {"notes": ["Elastic constants in GPa (atoms relaxed under strains of about 1%): C₁₁ = 139, C₁₂ = 29.9, C₄₄ = 22.8.", "A polycrystal, by Hill's mean: bulk modulus 66.3 GPa, shear modulus 32.6 GPa, Young's modulus 84.1 GPa, Poisson's ratio 0.29."]}, "run_times": {"this_calculation": ["Our DFT code, RPBE relaxation in a fixed cell for the elastic constants, 2 runs (3 atoms, 432 k-points, 2 steps): 5 to 9 s each on 4 vCPUs (Intel Xeon)."]}}